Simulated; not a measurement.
{"film": "Mo5Si3", "face": "Mo₅Si₃(110)", "precursor": "MoI4", "co_reactants": ["Si3H8"], "about": "A calculated cycle of thermal atomic layer deposition (ALD), in growth on one face of the film itself, so it says nothing of nucleation on another material. Its values are calculated, and use a measurement only where they say so. The precursor and the process may never have been tried, and volatility wasn't calculated. * marks an adsorbed species, (g) a gas and (s) a solid. Formulas show which atoms are joined, and no multiple bonds.", "caveat": "In rev-vdW-DF2's tests of this slab with Cl, CO and an adatom, a finer k-mesh than the energies' moved an energy of adsorption by up to 0.01 eV (0.7%), a wider cell (where the site was the same) by 0.010 eV (0.5%), and more held layers by 0.11 eV (5.8%), where the percentages are of those energies' mean size.", "series": ["Thermal ALD on Mo₅Si₃(110) with Si3H8, in which the metal's precursor changes", "Thermal ALD on Mo₅Si₃(110) from MoI4, in which the co-reactant changes", "Thermal ALD from MoI4 and Si3H8, in which the film or its face changes"], "conditions": "MoI4 at 10 Pa for 2 s, then Si3H8 at 100 Pa for 10 s, each followed by 5 s in vacuum.", "method": {"slab": "The slab was cut from the crystal at rev-vdW-DF2's lattice (a = 9.661, c = 4.905 Å), and is 6.8 Å thick, with its lowest 39% of atoms held and Si outermost. In rev-vdW-DF2 it had the lowest surface energy of 18 endings of 3 low-index faces that aren't polar, each in its smallest cell, at chemical potentials midway between those of the film's equilibria with its two neighbouring solids.", "dft": "Plane-wave PAW DFT in our DFT code. Each adsorbed fragment and each step was calculated alone on a slab about 11 to 14 Å wide. Learned potentials proposed poses and paths, and rev-vdW-DF2 gave the structures and the adsorbates' harmonic vibrations. r²SCAN+rVV10, optB88-vdW and RPBE are single points on those. optB88-vdW is close kin to rev-vdW-DF2, so their agreement shows little. RPBE has no dispersion, and can leave a molecule unbound on those structures, which acts as a false barrier to its landing, so its kinetics means little for bulky precursors.", "network": "The steps were listed by rule: the loss of each ligand, the scissions of small fragments, chosen transfers of H and of ligands, and the ways to volatile products. A step outside that list may be faster. A metal complex or silane that any of our cycles doses is taken only in the pose in which it lands, even where a step makes it on the face. Some have a form that is lower by 0.2 to about 2 eV, so such a step can be far too slow.", "rates": "Harmonic transition-state theory, on the adsorbates' own modes less a saddle's lowest, with those under 50 cm⁻¹ raised to that, and ideal gases with their full entropy. There's no tunnelling, and equivalent paths count once. Diffusion and a molecule's landing in its adsorbed state are assumed to have no barrier. An atom joins or leaves a solid, with no barrier, as a bare adatom. On a flat face a lone one usually lies well above the solid, so the last ligand may leave more easily at a real step or island. A metal atom can also do so with one of the face's O, as at a kink, and in a further run with one halogen. Either can give etching, which may or may not be real. Where DFT's layers of a compound film's own elements, or of Al or Zn, gather into islands, atoms also pass straight between those and the solids, which can speed etching as well as growth, though a step's values are a lone adatom's. Other atoms first have to leave theirs.", "simulation": "Our own mean-field rate equations, with 15 sites a nm² and nothing fitted to measurements, ran from the clean face for up to 100 cycles. Residues can go on building up for thousands, so even a growth that isn't marked as still changing may later fall, or stop. By-products never return, one with a metal, Si or B but no C or H leaves no faster than its vapour pressure in that functional allows (where it isn't also a reactant, and the calculated solids and 100 Pa of O2 can make it up; RPBE's is often many powers of ten above the others', and can give false etching), and the face keeps its structure. In a cycle, residues stay on top and block the face, and a solid that their chemical potentials favour is only noted. The precursor was also run by itself, on the steps that all its cycles on this face share, and once more with its metal's carbides, nitrides, oxides and phosphides free to grow and one atomic layer of the film within reach. Any carbon of its own can also become graphite, with no barrier, in a third such run, and in no other. In those three its own O, and its N except on a nitride, are crowded as its other fragments are. No other solid has a surface of its own, so the model can miss the growth of an oxide that ends a real window. The cycles ended sooner only where they repeated exactly, or were very slow to integrate. Any others are marked as still changing if their deposit varied by over 5% plus 0.005 atoms a nm² in the last 30, unless they swing. A swing's mean can depend on the time steps. The metal and each calculated compound of the film's two elements can grow, with no barrier to nucleation or to mixing, though a bare metal atom reaches a compound only through its pure solid, and one atomic layer of the earlier film can react in each cycle, or in the whole of a reactant's run by itself. Many windows rest on that depth. Si or B that nothing takes up stays adsorbed, so its dose limits itself by assumption. Bare foreign adatoms that are under 1e-20 a site name no solid, unless the face also holds islands of them, or bare carbon chains.", "crowding": "A fragment's binding weakens as in DFT's layers of it, or of one with the same two or more atoms other than H, and steeply beyond the densest, which a small cell can make too sharp for a large ligand. Any other, and NH3, is raised by the layer's spreading pressure times its van der Waals footprint, and if it's volatile by at most its binding. Any attraction in DFT's layers is left out, unless single atoms gather into islands. A gas with a calculated vapour pressure counts as volatile above 1e-4 Pa, a sharp switch that can itself start or stop the growth. Only this cycle's own layers lend their curves, so another cycle on this face may crowd the same fragment differently. A molecule that may lie on top of the layer takes almost no room, so one that evaporates slowly can pile up past a layer. A metal complex's saddle is raised as its reactants are, and any other by the mean of its two sides. There are no hydrogen bonds between unlike species, so NH3 and H2O are hindered too much. In 5678 of our rev-vdW-DF2 calculations of a fragment or a saddle in a layer of another, made after this rule was chosen, the mean rise was 0.52 eV, and 0.80 eV by this rule, whose mean error was 0.50 eV (77% of the rises' mean size). 40% of those layers were of O, CO, Cl or F, and 75% on pure metals. A full layer can jam, since a step's products need their whole size in it, which can give a false lack of growth. Growth can be very sensitive to those sizes: making one residue 7% smaller cut one cycle's a hundredfold, and giving fragments that differ only in H their own sizes, in place of one, moved some onsets by over 200 K, in several functionals alike. The model also assumes that H crowds only H, that bare metal atoms crowd only each other, that a co-reactant's own O, N, halogen, Si, B, Al or Zn species crowd only each other (but for O beside a halide or oxide precursor), and that all the rest crowd each other. In DFT's layers those groups do crowd each other. The assumption stands in for a real layer's defects and for reactions on top of it, so the groups' amounts can add up to more than a real face holds. One further run has a single group."}, "checks_against_measurements": ["This model missed our pass mark against published processes (70% of each outcome right, and temperatures within 50 K, better than guessing their median and 75% in order). So did an earlier version, whose cases guided its changes. It ran at its own doses, on flat faces, and is fitted to no case, but wasn't built blind to any. Growth counted, self-limited or not, at any temperature that the paper tried, unless one foreign solid stayed favoured. The figures are rev-vdW-DF2's. Its new cases are too few for a pass. Of 6 processes that grew the metal, it grew it in 3, but all of those are just old cases with one more dose. In 6 that grew an oxide or a nitride, it grew no metal, but nothing else either. For 7 precursors, its temperatures of decomposition were a mean 219 K from the published ones (42% of the absolute temperature; +162 K with its sign), or 120 K (23%; +40 K) if their carbon can become graphite, against 85 K for guessing their median. Many of the published ones are only upper bounds, and one is disputed. On the old cases, which are no test of the changes, it grew the metal in 19 of the 24 that did (RPBE in 4, and rev-vdW-DF2 in 2 if every adsorbate crowds every other), and wrongly in 3 of the 11 that didn't. It was off by 78 K (16%; +58 K) in 18 lowest reported temperatures of growth, against 47 K for guessing, and by 267 K (50%; +255 K) in 8 of decomposition, or 126 K (24%; +37 K) with graphite, against 86 K. Temperatures outside 50 to 650 °C count as those ends, and without graphite 9 of the 15 precursors didn't decompose below 650 °C. Most of the processes that grew the metal burn the ligands of Ru, Rh or Ir, and none confirms the model's growth from a chloride, or of a silicide or an aluminide.", "The model also missed our pass mark on published processes for Co, Cu, Ni, Pt, W and four nitrides, with no silicide or aluminide among them. They were listed beforehand, but the model was then changed after runs on closely related cycles, and a few weren't calculated. In rev-vdW-DF2 it grew the metal in 13 of 15 that did (7 if every adsorbate crowds every other, and 4 in RPBE), though two of those were only a Cu precursor's own decomposition. The count stayed at 13 until more of nitrogen's steps were added, which made it 14, but that came after these results had been seen, so the gain is no test. It grew the metal in just 2 of 12 more that had been set aside as poorer tests. It grew a conducting nitride in 2 of 10 that did, and only from 450 °C. Of 28 that gave an oxide, another nitride or nothing, it wrongly grew the conductor in 11 (4 with that crowding), and nothing in 14. With O₂ or O₃ as the only co-reactant, all 12 processes of Co, Cu, Ni and W really gave oxides, but it gave the metal in 7. It was off by a mean 122 K (23% of the absolute temperature; +89 K with its sign) in 11 lowest reported temperatures of growth, most of all on the nitrides, against 79 K for guessing their median. In 11 temperatures of decomposition, many only bounds and none on Cu or Ni, it was off by 264 K (51%; +264 K), or 135 K (26%; +84 K) with graphite, against 66 K. Those figures count as 650 °C the 2 that didn't grow below that, and the 7 that didn't decompose (1 with graphite).", "Against the tabulated enthalpies of 26 whole reactions of 12 precursors (halides, carbonyls and RuO₄), for each molecule of precursor, the mean absolute error was 1.57 eV (47% of the mean size) in rev-vdW-DF2, 1.59 (47%) in r²SCAN+rVV10, 1.94 (57%) in optB88-vdW and 1.76 (52%) in RPBE. Every one was too far uphill in every method, so the methods' spread doesn't show this error. VASP repeated three of them in all but RPBE, and was a further 0.05 to 0.36 eV uphill (2% to 13% of the error). In rev-vdW-DF2, 93 differences between them of over 0.3 eV (5.1 on average) were 15% off, and 95% had the right sign. So rev-vdW-DF2 missed our pass mark (0.5 eV and 15%). For 3 that burn two precursors' ligands, the mean absolute error was 5.53 eV (8.9% of the mean size) in rev-vdW-DF2, 4.46 (7.1%) in r²SCAN+rVV10, 5.67 (9.1%) in optB88-vdW and 4.88 (7.8%) in RPBE. So rev-vdW-DF2 missed our pass mark (the same).", "Against 15 barriers of small molecules on Ru, Rh, Ir and NiAl, derived from measurements (three are those of functionals that match molecular beams, one of them RPBE), the mean absolute error was 0.41 eV (46% of the mean size) in rev-vdW-DF2, 0.50 (55%) in r²SCAN+rVV10, 0.35 (39%) in optB88-vdW and 0.16 (18%) in RPBE. On average rev-vdW-DF2 put the 7 from the gas 0.56 eV (77%) too low, the 5 splittings on the surface 0.29 eV (31%) too low and the 3 recombinations 0.28 eV (22%) too high. In rev-vdW-DF2, 29 differences between them of over 0.2 eV (0.87 on average) were 58% off, and 86% had the right sign. So rev-vdW-DF2 missed our pass mark (0.2 eV and 25%, with differences under 50% off and 85% right in sign). RPBE met it. Trends between faces are barely tested. No measured case had a halogen, a precursor or a large ligand, or was on Mo or a silicide.", "Against 9 binding energies of H, O and small molecules on Ru, Rh and Ir, derived from measurements, the mean absolute error was 0.33 eV (29% of the mean size) in rev-vdW-DF2, 0.49 (43%) in r²SCAN+rVV10, 0.33 (29%) in optB88-vdW and 0.29 (25%) in RPBE. In rev-vdW-DF2, all of them were too strong. RPBE's error is mostly that of NH₃ and two alkanes, which it binds too weakly or not at all. In rev-vdW-DF2, 7 differences between them of over 0.2 eV (0.61 on average) were 25% off, and 100% had the right sign. So rev-vdW-DF2 missed our pass mark (0.2 eV and 25%, with differences under 50% off and 85% right in sign). Trends between faces are barely tested. No measured case had a halogen, a precursor or a large ligand, or was on Mo or a compound."], "this_network": {"fragments": 32, "steps": {"with a saddle": 32, "with no saddle on their lowest proposed path": 2, "with an estimated top": 9, "dropped, since a fragment of theirs falls apart by itself": 1}, "layers": 6}, "how_steps_are_given": "Each functional's list is the reaction energy and the barrier (electronic, in eV), and log10 of the rate constant per second at 200, 300 and 400 °C. All are for the bare face, and count from reactants that lie apart, so crowding changes them. A rate is the constant times each reactant's coverage, and a landing's is for one site at its dose's pressure. The bonds and the prefactor are rev-vdW-DF2's, and the prefactor goes with the electronic barrier at 300 °C. The lists of fastest steps rank only scissions, chosen transfers and desorption, and not additions or most other reverse steps, which may be faster.", "cycle": {"simulation": "rev-vdW-DF2's at 400 °C", "outcome": "unlimited growth, off the film's composition", "its last cycle's balance for each Mo atom, to two figures, without traces but with side reactions, which an endless supply of gas can make huge": "1.2 MoI4(g) + 1.1 Si3H8(g) → MoSi2(s) + 0.21 MoI3(g) + 1.4 SiI2(g) + 4.6 H2(g) + 0.63 I2(g) + 0.096 I(g)", "doubt": "For its gases to leave at 400 °C, the model's crowding has to weaken their binding: I2's by at least 1.7 eV and MoI3's by at least 3.1 eV. On a real face they may stay, or react in another way.", "route": "One closed route along that cycle's net flows, for one unit of MoSi2. Others run beside it, so its net reaction needn't be the balance.", "net": {"reaction": "MoI4(g) + 4/3 Si3H8(g) → MoSi2(s) + 2 SiI2(g) + 16/3 H2(g)", "electronic energy, and free energy at 200, 300 and 400 °C with each gas at 1 bar, in eV": {"rev-vdW-DF2": [-1.26, -4.09, -4.61, -5.14], "r²SCAN+rVV10": [-0.37, -3.2, -3.72, -4.25], "optB88-vdW": [-0.61, -3.44, -3.97, -4.5], "RPBE": [-0.59, -3.42, -3.94, -4.47]}, "agreement": "The functionals agree on the sign at 300 °C, where they differ by up to 0.89 eV, or 22% of its mean size.", "by_other_methods": {"about": "Enthalpy at 298 K, partly from measurement. The gases and the solid's free atoms are in each method, in Gaussians, with rev-vdW-DF2's vibrations. The atoms condense by their elements' measured enthalpies of sublimation (CRC Handbook, 2000), and a compound forms from its elements in rev-vdW-DF2. It has no spin–orbit coupling, whose lowering of a heavy atom would put deposition further downhill. No rate or simulation uses it. Against the tabulated enthalpies of 12 reductions of gaseous halides and oxides by H₂, the mean absolute error was 0.46 eV (20% of the mean size) in ωB97M-V, 0.55 (23%) in ωB97M(2) and 0.35 (15%) in CCSD(T). So ωB97M-V missed our pass mark (0.5 eV and 15%). On the 26 reactions by which the slabs' methods were checked, the mean absolute error was 0.72 eV (21% of the mean size) in ωB97M-V, 0.85 (25%) in ωB97M(2) and 0.32 (9.4%) in CCSD(T). On the 3 that burn ligands, the mean absolute error was 1.68 eV (2.7% of the mean size) in ωB97M-V, 1.68 (2.7%) in ωB97M(2) and 0.32 (2.1%) in CCSD(T) (on the 1 that gave a value). No scored case had Rh or Ir.", "enthalpy_at_25_°C_eV": {"CCSD(T)": -1.97, "ωB97M-V": -2.2, "ωB97M(2)": -1.57}}}, "doses": [{"dose": "MoI4", "sum": "MoI4(g) + 4 Si* → MoSi2(s) + 2 SiI2(g)", "steps": [{"step": "MoI4(g) → MoI4*", "rev-vdW-DF2": [-3.69, 0.0, 3.5, 3.5, 3.4], "r²SCAN+rVV10": [-3.5, 0.0, 3.5, 3.5, 3.4], "optB88-vdW": [-3.6, 0.0, 3.5, 3.5, 3.4], "RPBE": [-1.73, 0.0, 3.5, 3.5, 3.4]}, {"step": "MoI4* → MoI3* + I*, with no saddle by assumption", "note": "Many starts of MoI4* fell apart as they relaxed on the learned potential PET-MAD, so the simulation lets it split and rejoin with no saddle, beside any path that has one. DFT didn't test that.", "reaction_energy_eV": {"rev-vdW-DF2": -2.36, "r²SCAN+rVV10": -2.5, "optB88-vdW": -2.23, "RPBE": -2.15}}, {"step": "MoI3* → MoI2* + I*", "rev-vdW-DF2": [-0.49, 0.33, 8.7, 9.3, 9.7], "r²SCAN+rVV10": [-0.56, 0.3, 9.0, 9.6, 10.0], "optB88-vdW": [-0.47, 0.35, 8.4, 9.1, 9.6], "RPBE": [-0.35, 0.38, 8.1, 8.8, 9.3], "bonds_at_the_saddle": "Mo–I 4.11 Å", "log10_prefactor": 12.2}, {"step": "MoI2* → MoI* + I*", "rev-vdW-DF2": [0.6, 1.5, -3.3, -0.5, 1.5], "r²SCAN+rVV10": [0.64, 1.58, -4.1, -1.2, 0.9], "optB88-vdW": [0.56, 1.46, -2.9, -0.2, 1.8], "RPBE": [0.49, 1.24, -0.5, 1.8, 3.4], "bonds_at_the_saddle": "Mo–I 4.02 Å", "log10_prefactor": 12.7}, {"step": "MoI* → Mo* + I*", "rev-vdW-DF2": [0.61, 1.25, -0.4, 1.9, 3.5], "r²SCAN+rVV10": [0.68, 1.43, -2.3, 0.3, 2.2], "optB88-vdW": [0.58, 1.16, 0.5, 2.6, 4.1], "RPBE": [0.54, 1.29, -0.9, 1.5, 3.2], "bonds_at_the_saddle": "Mo–I 3.61 Å", "log10_prefactor": 12.8}, {"step": "Si* + I* → SiI*", "times": "2", "rev-vdW-DF2": [0.4, 0.86, 3.4, 5.0, 6.2], "r²SCAN+rVV10": [0.39, 1.0, 1.9, 3.8, 5.1], "optB88-vdW": [0.33, 0.75, 4.6, 6.0, 7.0], "RPBE": [0.23, 0.89, 3.1, 4.8, 5.9], "bonds_at_the_saddle": "Si–I 4.07 Å", "log10_prefactor": 12.6}, {"step": "SiI* + I* → SiI2*", "times": "2", "rev-vdW-DF2": [0.65, 0.95, 2.5, 4.3, 5.5], "r²SCAN+rVV10": [0.7, 1.04, 1.6, 3.5, 4.9], "optB88-vdW": [0.6, 0.92, 2.8, 4.5, 5.7], "RPBE": [0.59, 0.9, 3.0, 4.7, 5.9], "bonds_at_the_saddle": "Si–I 2.77 Å", "log10_prefactor": 12.6}, {"step": "SiI2* → SiI2(g)", "times": "2", "rev-vdW-DF2": [2.82, 2.82, -11.7, -6.7, -3.1], "r²SCAN+rVV10": [3.13, 3.13, -15.0, -9.4, -5.4], "optB88-vdW": [2.81, 2.81, -11.6, -6.6, -3.1], "RPBE": [1.84, 1.84, -1.2, 2.0, 4.2], "log10_prefactor": 18.1}, {"step": "Mo* → Mo(s)", "reaction_energy_eV": {"rev-vdW-DF2": -1.62, "r²SCAN+rVV10": -1.6, "optB88-vdW": -1.6, "RPBE": -1.41}}, {"step": "1/2 Mo(s) + Si* → 1/2 MoSi2(s)", "times": "2", "reaction_energy_eV": {"rev-vdW-DF2": -0.9, "r²SCAN+rVV10": -0.98, "optB88-vdW": -0.83, "RPBE": -0.88}}]}, {"dose": "Si3H8", "sum": "4/3 Si3H8(g) → 16/3 H2(g) + 4 Si*", "steps": [{"step": "Si3H8(g) → SiH2SiH2SiH2* + 2 H*", "times": "4/3", "note": "No minimum was found for Si3H8*, whose pieces stand for it.", "rev-vdW-DF2": [-3.7, 0.0, 4.9, 4.9, 4.8], "r²SCAN+rVV10": [-3.93, 0.0, 4.9, 4.9, 4.8], "optB88-vdW": [-3.52, 0.0, 4.9, 4.9, 4.8], "RPBE": [-2.33, 0.0, 4.9, 4.9, 4.8]}, {"step": "SiH2SiH2SiH2* → SiH2SiH2* + SiH2*", "times": "4/3", "rev-vdW-DF2": [0.22, 0.85, 3.9, 5.5, 6.5], "r²SCAN+rVV10": [0.21, 0.76, 4.9, 6.2, 7.2], "optB88-vdW": [0.24, 1.05, 1.7, 3.7, 5.0], "RPBE": [0.21, 0.92, 3.2, 4.9, 6.0], "bonds_at_the_saddle": "Si–Si 2.85 Å", "log10_prefactor": 12.9}, {"step": "SiH2SiH2* → 2 SiH2*", "times": "4/3", "rev-vdW-DF2": [-0.08, 0.25, 10.2, 10.6, 10.9], "r²SCAN+rVV10": [-0.02, 0.22, 10.5, 10.8, 11.1], "optB88-vdW": [-0.13, 0.37, 8.9, 9.5, 9.9], "RPBE": [-0.04, 0.36, 9.0, 9.6, 10.0], "bonds_at_the_saddle": "Si–Si 2.94 Å", "log10_prefactor": 12.8}, {"step": "SiH2* → SiH* + H*", "times": "4", "rev-vdW-DF2": [-0.3, 0.32, 9.5, 10.0, 10.4], "r²SCAN+rVV10": [-0.38, 0.19, 10.9, 11.2, 11.4], "optB88-vdW": [-0.24, 0.39, 8.8, 9.4, 9.9], "RPBE": [-0.25, 0.24, 10.3, 10.7, 10.9], "bonds_at_the_saddle": "Si–H 1.88 Å", "log10_prefactor": 12.8}, {"step": "SiH* → Si* + H*", "times": "4", "rev-vdW-DF2": [0.0, 0.35, 9.8, 10.4, 10.8], "r²SCAN+rVV10": [0.0, 0.4, 9.2, 9.9, 10.4], "optB88-vdW": [0.08, 0.36, 9.7, 10.3, 10.7], "RPBE": [-0.04, 0.26, 10.7, 11.2, 11.5], "bonds_at_the_saddle": "Si–H 2.01 Å", "log10_prefactor": 13.5}, {"step": "2 H* → H2*", "times": "16/3", "note": "Its top is the highest of several saddles.", "rev-vdW-DF2": [1.01, 1.18, 2.1, 4.3, 6.0], "r²SCAN+rVV10": [1.17, 1.29, 0.9, 3.4, 5.2], "optB88-vdW": [0.96, 1.14, 2.5, 4.7, 6.3], "RPBE": [0.86, 1.11, 2.8, 5.0, 6.5], "bonds_at_the_saddle": "H–H 0.76 Å", "log10_prefactor": 14.8}, {"step": "H2* → H2(g)", "times": "16/3", "rev-vdW-DF2": [0.06, 0.06, 11.4, 11.4, 11.3], "r²SCAN+rVV10": [0.05, 0.05, 11.5, 11.4, 11.4], "optB88-vdW": [0.07, 0.07, 11.3, 11.2, 11.2], "RPBE": [-0.01, 0.0, 12.2, 12.0, 11.8], "log10_prefactor": 11.9}]}]}, "competing_reactions": {"fastest_steps_of_each_reactant_and_ligand": {"MoI4*": [{"step": "MoI4* → MoI3* + I*, with no saddle by assumption", "values": "as above"}, {"step": "MoI4* → MoI3* + I*", "note": "Its top isn't a converged saddle, but is held where a learned potential's was.", "rev-vdW-DF2": [-2.36, 0.34, 8.6, 9.3, 9.7], "r²SCAN+rVV10": [-2.5, 0.21, 10.0, 10.4, 10.7], "optB88-vdW": [-2.23, 0.42, 7.8, 8.5, 9.1], "RPBE": [-2.15, 0.61, 5.8, 6.9, 7.7], "log10_prefactor": 12.3}, {"step": "MoI4* + Si* → MoI3* + SiI*", "rev-vdW-DF2": [-1.96, 7.6, 8.5, 9.2], "r²SCAN+rVV10": [-2.11, 0.64, 6.2, 7.4, 8.2], "optB88-vdW": [-1.9, 0.44, 8.4, 9.2, 9.7], "RPBE": [-1.92, 0.52, 7.4, 8.4, 9.1], "bonds_at_the_saddle": "Mo–I 3.89 Å, I–Si 2.73 Å", "log10_prefactor": 13.0}, {"step": "MoI4* → MoI4(g)", "rev-vdW-DF2": [3.69, 3.69, -19.8, -13.1, -8.5], "r²SCAN+rVV10": [3.5, 3.5, -17.7, -11.4, -7.0], "optB88-vdW": [3.6, 3.6, -18.7, -12.3, -7.7], "RPBE": [1.73, 1.73, 1.1, 4.1, 6.2], "log10_prefactor": 19.4}]}, "the_precursor_alone": {"about": "One dose and purge of the precursor on the clean face at 400 °C, in rev-vdW-DF2's simulation.", "gases_given_off_less_taken_up_per_nm2": {"MoI4(g)": -2.7, "I2(g)": 1.6, "I(g)": 0.066, "MoI3(g)": 0.053}, "left_on_each_nm2": {"MoI3*": 2.2, "MoI2*": 0.45}, "doubt": "For its gases to leave at 400 °C, the model's crowding has to weaken their binding: I2's by at least 1.7 eV. On a real face they may stay, or react in another way.", "one_of_its_routes": "MoI4(g) → MoI3* + 1/2 I2(g)", "steps": [{"step": "MoI4(g) → MoI4*", "values": "as above"}, {"step": "MoI4* → MoI3* + I*, with no saddle by assumption", "values": "as above"}, {"step": "2 I* → I2(g)", "times": "1/2", "note": "No minimum was found for I2*, whose pieces stand for it.", "rev-vdW-DF2": [3.96, 3.96, -25.6, -18.4, -13.4], "r²SCAN+rVV10": [4.2, 4.2, -28.1, -20.5, -15.1], "optB88-vdW": [3.96, 3.96, -25.6, -18.4, -13.4], "RPBE": [2.94, 2.94, -14.7, -9.4, -5.7], "log10_prefactor": 16.4}]}, "by_thermodynamics": {"about": "Each reactant's most favourable overall reaction by itself or with the film, whatever its rate, among the calculated solids and this network's gases, by rev-vdW-DF2's free energy at 300 °C.", "MoI4": {"reaction": "1/11 Mo5Si3(s) + MoI4(g) → 16/11 MoI2(s) + 3/11 SiI4(g)", "electronic energy, and free energy at 200, 300 and 400 °C with each gas at 1 bar, in eV": {"rev-vdW-DF2": [-2.13, -1.23, -1.05, -0.87], "r²SCAN+rVV10": [-1.99, -1.08, -0.91, -0.73], "optB88-vdW": [-2.21, -1.3, -1.12, -0.95], "RPBE": [-0.81, 0.1, 0.27, 0.45]}, "agreement": "The functionals disagree on the sign at 300 °C, where they differ by up to 1.39 eV, or 166% of its mean size."}, "Si3H8": {"reaction": "3/7 Mo5Si3(s) + Si3H8(g) → 15/7 MoSi2(s) + 4 H2(g)", "electronic energy, and free energy at 200, 300 and 400 °C with each gas at 1 bar, in eV": {"rev-vdW-DF2": [-2.48, -3.83, -4.08, -4.33], "r²SCAN+rVV10": [-2.49, -3.85, -4.09, -4.35], "optB88-vdW": [-1.86, -3.22, -3.46, -3.72], "RPBE": [-1.88, -3.23, -3.48, -3.73]}, "agreement": "The functionals agree on the sign at 300 °C, where they differ by up to 0.63 eV, or 17% of its mean size."}}, "decomposition_in_the_gas": {"method": "Single points in Gaussian bases in our DFT code, on PBE0-D3(BJ) structures, for the single steps that a search with the learned potential OrbMol-v2 found likeliest. Saddles have transition-state theory's rates, and bonds that break without one a ceiling, from rejoining at every collision. The rates are for 10 Pa of the vapour in 100 Pa of N2, and are forward ones alone, so less is lost where the products rejoin. Surfaces, chains and routes of several steps aren't counted, and can be far faster. Against 5 measured rates of silanes' and aluminium alkyls' eliminations at high pressure, the rates were off by a mean factor of 18.1 in ωB97M-V, 19.8 in PBE0-D3(BJ) and 86.0 in r²SCAN-D4. As free-energy barriers, in ωB97M-V, 8 differences between them of over 0.2 eV (0.68 on average) were 29% off, and 100% had the right sign. So ωB97M-V missed our pass mark (tenfold, with differences under 50% off and 85% right in sign). No transition metal's rate was checked, nor the slowing at low pressure. These rates aren't in the simulation.", "MoI4": {"fastest_at_400_°C": "MoI4 → MoI3 + I", "doubts": ["Some of these results are doubtful; see the notes after them."], "log10 of a ceiling on the calculated channels' forward rate per second at 200, 300 and 400 °C": {"ωB97M-V": [-5.8, -2.7, -0.6], "PBE0-D3(BJ)": [-8.7, -5.0, -2.5], "r²SCAN-D4": [-10.2, -6.2, -3.5], "ωB97M(2)": [-9.8, -5.8, -3.2], "CCSD(T)": [-8.4, -4.8, -2.3]}, "notes_on_the_results": {"doubts": ["ωB97M-V's energy of MoI4 → MoI3 + I is 27 kJ/mol below CCSD(T)'s 251 (both electronic), so the main value is unsure."]}}, "Si3H8": {"fastest_at_400_°C": "Si3H8 → SiH3SiH + SiH4", "log10 of a ceiling on the calculated channels' forward rate per second at 200, 300 and 400 °C": {"ωB97M-V": [-6.4, -2.3, 0.6], "PBE0-D3(BJ)": [-8.8, -4.2, -1.2], "r²SCAN-D4": [-8.9, -4.2, -1.1], "ωB97M(2)": [-6.9, -2.7, 0.2], "CCSD(T)": [-7.0, -2.7, 0.2]}}}}, "simulated_growth": {"about": "Simulated every 25 °C. Growth is the metal's atoms a nm² in the last cycle, and counts from 0.15. It's unlimited, as in chemical vapour deposition, if it's over 30 or if a dose of the precursor by itself still deposits over a quarter as much after 200 to 1,900 s of it, on the shared steps, which lack any traps or routes that this cycle's add. That deposit may then still be changing, by tenfold or more. What one reactant deposits otherwise is named at about that share, and etching is a net loss of the metal. Such rates assume an endless supply of gas. Self-limited growth needn't be saturated, since the cycle may clear the residues that stop a reactant by itself. A window is where growth is self-limited, the metal's share of the deposit is within 9 at.% of the film's, the precursor doesn't go on depositing with its residues, and no foreign solid is named. One is named only if it's favoured at the end of every dose (in unlimited growth, of the precursor's), among the elements and the incomplete set of compounds, nearly all binary, that were calculated. The face also has to hold over one atom a nm² of each of its foreign elements, even if only in whole ligands, so a solid may be favoured within a window too. Of several, the one that gains most for each of its atoms is named, though another may be more stable. Wherever growth passed those tests as self-limited, up to five cycles were also run with the precursor's dose 100 times as long, and likewise with that of any co-reactant with Al or Zn. The precursor's part of a deposit is its metal, and that co-reactant's is all the rest. Unless that part was then under 4.5 atoms a nm², or under 7.5 times the usual growth, whole runs followed with the dose 10 and 100 times as long, and one that swings gives its mean. A rise from one length to the next is steep if each usual dose's length adds over 0.15 atoms a nm², and over a quarter of the usual growth. Growth doesn't count as self-limited where that part passes 45 atoms a nm² (80 for the precursor on a metal, with a co-reactant of Si or B, or with one of Al or Zn where the precursor alone deposits under 0.15) with or after a steep rise, even if it then levels off. Where the hundredfold dose gave under 45, but over 13.5 and over 22.5 times the usual growth, a dose 1,000 times as long was run too, which counts only if its own rise is steep. All those runs start from the clean face, which a longer dose can poison sooner, so a rise can be missed. The amounts are given up to 400 °C, and not for the further runs. All four functionals put every checked deposition from a halide, a carbonyl or RuO4 too far uphill, by about half of its enthalpy's mean size, so a lack of growth, or etching, may be false even where they agree.", "doubt": "Any metal from the precursor by itself grows at this compound face's rates, though it would soon cover the face, so such growth may be false. MoI3 leaves as fast as its vapour pressure in the model allows at 400 to 500 °C in rev-vdW-DF2; 425 to 550 °C in r²SCAN+rVV10; 425 to 525 °C in optB88-vdW. That rate is an upper bound, and the pressure can be several powers of ten off, so any etching, onset or end of growth there is unsure. In rev-vdW-DF2 MoI4's dose is over 10,000 times its vapour pressure at 50 to 75 °C, so it would probably just condense there. The model doesn't let it, so any growth there may be false. Growth counts as self-limited at 525 to 550 °C in r²SCAN+rVV10, though it's unlimited at a lower temperature. Only thresholds tell the two apart, so it may still rise in step with the dose.", "rev-vdW-DF2": {"outcomes": {"50 to 375 °C": "no growth of Mo5Si3", "400 to 650 °C": "unlimited growth, off the film's composition"}, "°C": [100, 150, 200, 250, 300, 350, 400], "Mo in a cycle": [0, 0, 0, 0, 0, 0.014, 0.25], "Si in a cycle": [0, 0, 0, 0, 0, 0.028], "Mo from the precursor alone": [0, 0, 0, 0, 0, 0.011, 0.13], "at_375_°C_where_the_cycles_give_no_growth": {"left_on_each_nm2": {"Si*": 18, "MoI3*": 1.6, "MoI2*": 1.0}, "most_limiting_step": "MoI* → Mo* + I*, in the dose and purge of MoI4. Its barrier on the bare face is 1.25 eV. Made ten times faster both ways, it raises the growth a few cycles later from 0.081 to 0.23, the most of 14 tried that pile up no residue. Over the last 20 of 200 more cycles the mean growth is 0.23 with that haste, and 0.081 without. It makes a bare adatom, which real growth may not need."}}, "r²SCAN+rVV10": {"outcomes": {"50 to 450 °C": "no growth of Mo5Si3", "475 to 500 °C": "unlimited growth, off the film's composition", "525 to 550 °C": "self-limited growth, off the film's composition", "575 to 650 °C": "unlimited growth, off the film's composition"}, "°C": [100, 150, 200, 250, 300, 350, 400], "Mo in a cycle": [0, 0, 0, 0, 0, 0, 0.0086], "Si in a cycle": [0, 0, 0, 0, 0, 0, 0.017], "Mo from the precursor alone": [0, 0, 0, 0, 0, 0, 0], "at_400_°C_where_the_cycles_give_no_growth": {"left_on_each_nm2": {"Si*": 18, "MoI2*": 1.5, "MoI3*": 1.2}, "most_limiting_step": "I* → I(g), in the dose and purge of MoI4. Its barrier on the bare face is 3.14 eV. Made ten times faster both ways, it raises the growth a few cycles later from 0.0086 to 0.027, the most of 11 tried that pile up no residue. Over the last 20 of 200 more cycles the mean growth is 0.029 with that haste, and 0.0086 without."}}, "optB88-vdW": {"outcomes": {"50 to 375 °C": "no growth of Mo5Si3", "400 to 500 °C": "unlimited growth, off the film's composition", "525 to 550 °C": "unlimited growth, off the film's composition; a dose converts or removes nearly all of the main solid within reach, so the amounts may depend on that assumed depth", "575 to 650 °C": "unlimited growth, off the film's composition"}, "°C": [100, 150, 200, 250, 300, 350, 400], "Mo in a cycle": [0, 0, 0, 0, 0, 0.024, 0.3], "Si in a cycle": [0, 0, 0, 0, 0, 0.047, 0.61], "Mo from the precursor alone": [0, 0, 0, 0, 0, 0.016, 0.17], "at_375_°C_where_the_cycles_give_no_growth": {"left_on_each_nm2": {"Si*": 18, "MoI3*": 2.1, "MoI2*": 0.55, "I*": 0.063}, "most_limiting_step": "MoI* → Mo* + I*, in the dose and purge of MoI4. Its barrier on the bare face is 1.16 eV. Made ten times faster both ways, it raises the growth a few cycles later from 0.09 to 0.26, the most of 13 tried that pile up no residue. Over the last 20 of 200 more cycles the mean growth is 0.26 with that haste, and 0.09 without. It makes a bare adatom, which real growth may not need."}}, "RPBE": {"outcomes": {"50 to 325 °C": "no growth of Mo5Si3", "350 to 450 °C": "unlimited growth, off the film's composition", "475 °C": "unlimited growth, off the film's composition; a dose converts or removes nearly all of the main solid within reach, so the amounts may depend on that assumed depth", "500 to 650 °C": "unlimited growth, off the film's composition"}, "°C": [100, 150, 200, 250, 300, 350, 400], "Mo in a cycle": [0, 0, 0, 0, 0.013, 0.43, 4.1], "Si in a cycle": [0, 0, 0, 0, 0.027, 0.86, 8.3], "Mo from the precursor alone": [0, 0, 0, 0, 0.006, 0.16, 2.3], "at_325_°C_where_the_cycles_give_no_growth": {"left_on_each_nm2": {"Si*": 18, "MoI2*": 2.4, "MoI3*": 0.27, "I*": 0.077}, "most_limiting_step": "MoI* → Mo* + I*, in the dose and purge of Si3H8. Its barrier on the bare face is 1.29 eV. Made ten times faster both ways, it raises the growth a few cycles later from 0.079 to 0.43, the most of 16 tried that pile up no residue. Over the last 20 of 200 more cycles the mean growth is 0.43 with that haste, and 0.079 without. It makes a bare adatom, which real growth may not need."}}, "rev-vdW-DF2, if every adsorbate crowds every other": {"50 to 350 °C": "no growth of Mo5Si3", "375 to 650 °C": "unlimited growth, off the film's composition"}, "rev-vdW-DF2, if a metal atom can join or leave the film with one halogen, as at a kink": {"50 to 275 °C": "no growth of Mo5Si3", "300 to 350 °C": "self-limited growth, off the film's composition", "375 °C": "growth, off the film's composition; the deposit rises steeply with a longer dose of MoI4, to several layers", "400 °C": "unlimited growth, off the film's composition", "425 to 450 °C": "unlimited growth, off the film's composition; a dose converts or removes nearly all of the main solid within reach, so the amounts may depend on that assumed depth", "475 to 650 °C": "unlimited growth, off the film's composition"}}, "one_simulated_cycle": {"about": "Cycle 6 of rev-vdW-DF2's simulation at 400 °C, on each nm². Only the largest amounts are given.", "doses": [{"dose": "MoI4", "gases_given_off_less_taken_up": {"SiI2(g)": 0.36, "MoI4(g)": -0.31, "I2(g)": 0.16, "MoI3(g)": 0.054, "I(g)": 0.021}, "left_after_its_purge": {"Si*": 17, "MoI2*": 1.4, "MoI3*": 1.2, "I*": 0.098}, "change_in_solids": {"MoSi2(s)": 0.23}}, {"dose": "Si3H8", "gases_given_off_less_taken_up": {"H2(g)": 1.2, "Si3H8(g)": -0.29}, "left_after_its_purge": {"Si*": 18, "MoI2*": 1.4, "MoI3*": 1.2, "I*": 0.14}, "change_in_solids": {"MoSi2(s)": 0.025}}]}, "simulated_window_up_to_400_°C": {"rev-vdW-DF2": "none", "r²SCAN+rVV10": "none", "optB88-vdW": "none", "RPBE": "none", "agreement": "No functional has one.", "rev-vdW-DF2, if every adsorbate crowds every other": "none", "rev-vdW-DF2, if a metal atom can join or leave the film with one halogen, as at a kink": "none"}}